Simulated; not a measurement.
{"formula": "LaRhGe2", "space_group": "Cmcm", "property": "optical response and colour of a metal", "method": {"name": "r²SCAN", "program": "dft", "known_error": "In our tests on 21 metals, its reflectance near 633 nm missed the measured one by 4 percentage points in the median, but by 19 to 28 in copper, TiN and AuAl₂, and in an earlier test by 38 in VN."}, "notes": ["The spectrum is that of independent particles, without local fields or spin–orbit coupling. The free electrons' damping isn't calculated, but taken as 0.1 eV. The transitions between bands are smeared by 0.1 eV, and their lifetimes, which would smooth peaks and dips, are left out.", "A reflectance is a flat surface's at normal incidence, and the colour is that of its mirror reflection in daylight. They and ε are means over polarisations. The film is free-standing and has that mean ε, and the sunlight is AM1.5G. The sphere is far smaller than the wavelength, and a value for a range is a mean over photon energy.", "r²SCAN misplaces the f levels of La, so the transitions from or to them are unreliable.", "The lowest plasmon is taken as the first energy at which ε₁ rises through zero with an ε₂ under 2, or under 5 if that zero is sharp. The strongest peak of energy loss can lie far higher. Over 8 eV ε₁ often grazes zero, so the plasmon can be many eV wide, and another zero could have counted. Its energy hasn't been tested against measurement."], "caution": "The crystal's structure or ground state is in some doubt; see the notes after the results.", "structure": {"cell": {"a": 4.396, "b": 17.308, "c": 4.348}, "sites": [["La", "4c", 0, 0.1085, 0.25], ["Rh", "4c", 0, 0.3193, 0.25], ["Ge", "4c", 0, 0.4588, 0.25], ["Ge", "4c", 0, 0.7501, 0.25]], "relaxed_in": "r²SCAN", "starting_structure": "a calculated one from the Materials Project"}, "values": {"unscreened_plasma_energy_of_free_electrons_eV": 4.61, "least_unscreened_plasma_energy_over_polarisations_eV": 2.57, "polarisation_of_plasmon_and_onset": "along c", "lowest_plasmon_eV": 13.17, "interband_onset_eV": null, "reflectance_percent": {"450 nm": 41, "550 nm": 46, "633 nm": 47, "650 nm": 48}, "permittivity_at_633_nm": {"ε1": 0.7, "ε2": 14}, "interband_ε2": {"0.5 eV": 38, "0.75 eV": 28, "1 eV": 19, "1.25 eV": 18, "1.5 eV": 17, "2 eV": 14, "3 eV": 9.9, "5 eV": 8.9}, "colour_CIELAB": {"L*": 73, "a*": 0, "b*": 5, "C*": 5}, "sunlight_absorbed_by_an_opaque_piece_percent": 46, "daylight_through_a_10_nm_film_percent": 33, "width_of_hyperbolic_range_eV": 0.0, "absorption_of_a_small_sphere_in_water_um2_per_um3": {"400 to 700 nm": 19, "700 to 1350 nm": 7.6}, "mean_interband_ε2_from_800_to_2500_nm": 23}, "ground_state": {"method": "r²SCAN", "program": "dft", "energy_above_hull_meV_per_atom": 0, "magnetic_order": "none"}, "notes_on_the_results": {"notes": ["The DFT code found the electrons' ground state again for the spectrum, with its own PAW datasets, at the structure that an earlier build had relaxed. The spectrum's ε₁ includes, at each photon energy, the part from the empty bands above those that are summed, and from the atoms' cores where their datasets allow that.", "The free electrons' plasma energy is 4.61 eV (5.1 along a, 2.6 along b and 5.6 along c). The plasmon is given for light polarised along c, where the crystal conducts best. That polarisation's ε₁ first rises through zero at 2.97 eV, but with an ε₂ of 9.0 that is too damped to count as a plasmon. The lowest zero that is sharp, or has little loss, is the plasmon at 13.17 eV.", "For light polarised along c, the ε₂ of the transitions between bands is already over 1 at 0.3 eV, the lowest energy that is looked at, so no onset is given. A clear window, in which it stays under 1 just above the plasmon, is looked for only where the plasmon lies under 5 eV.", "At 633 nm, by axis, ε is −0.56 + 9.8i along a, 4.0 + 16i along b and −1.4 + 16i along c. Depending on the polarisation, it reflects 43% along a, 47% along b and 52% along c, a contrast of 9 points.", "The absorption of a small sphere of it in water has no strong, clear peak between 0.5 and 5 eV, but rises to 51 μm² per μm³ by 5 eV. The sphere's plasmon needs ε₁ near −3.5 and a small ε₂.", "From 1.33 eV to 2.97 eV, ε₁ is negative for one polarisation and positive for another, and that is the widest of several such stretches. But to count as hyperbolic it has to be larger in size than ε₂ in both, and no such range is 0.05 eV wide. Within that stretch it comes nearest at 1.56 eV, where ε is −3.2 + 15i along a, 3.6 + 20i along b and −4.1 + 17i along c.", "ε₁ only grazes zero at the plasmon of 13.17 eV, so a small change in ε₁ would remove that crossing. At energies just above the plasmon it stays under 0.01, and it turns negative again at 13.25 eV. Its widest positive stretch after that is from 14.75 eV to 21.36 eV.", "The remaining notes are on the crystal's structure and ground state.", "Learned potentials relaxed some other structures of this formula and put them higher, and DFT didn't calculate them, so one may still be lower."]}, "run_times": {"this_property": ["r²SCAN single point with independent-particle optics (8 atoms, 384 k-points, 84 empty bands, k·p interpolation between 192 of the k-points): 49 s on 16 vCPUs (Intel Xeon)."]}}